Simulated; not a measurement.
{"formula": "NaAgPuS3", "space_group": "P2_1/m", "property": "relaxed structure and formation energy", "method": {"name": "r²SCAN", "program": "dft", "known_error": "On compounds of Pa to Cm in our tests, with or without rVV10, it missed over 50 measured formation enthalpies by 0.07 to 0.08 eV per atom and 147 volumes by 2.2% on average."}, "notes": ["A learned potential took the relaxation's first steps, and DFT finished it. No distortion of lower symmetry was looked for, except any that an order of spins or orbitals brings, so the crystal may be unstable against one.", "The values with spin–orbit coupling rest on a further run, with no atom moved and the spins started along c. All the others leave it out. With Pa to Cm we haven't tested the coupling's effect on the formation energy against measurement, and it can differ much between functionals and between programs.", "The hull is built from a list of measured and predicted phases of these elements, in the same method. Most of those were relaxed by a learned potential and then loosely by DFT, which in a few left the potential's cell as it was.", "In our tests the cohesive energies of 22 transition metals missed by 0.4 eV per atom on average, and a compound carries its elements' errors in proportion.", "In our tests the cohesive energies of Th to Cm missed by up to 1 eV per atom.", "The density takes Pu's mass number as 244.", "A label such as S1 counts that element's sites, in the structure's order.", "The formation energy is relative to bcc Na, fcc Ag, distorted δ-Pu (not its usual form, antiferromagnetic in r²SCAN, unlike the real metal) and orthorhombic S₈.", "Our list of phases has no other structure of this formula, so none was compared.", "A partly filled 5f shell has several states in r²SCAN, and a calculation can end in one that is up to 0.1 eV per atom above the lowest, with another gap and another ranking of the magnetic orders.", "The moments on plutonium are the spins alone, without the orbital moment, which opposes the spin and is usually as large or larger. The real moments on plutonium, and their order, may be quite different, or they may vanish. With five 5f electrons plutonium's real moment is about 1 μB at most, and with six it is zero, so a larger spin here doesn't mean a larger real moment.", "Plutonium has no stable isotope, so this crystal is radioactive.", "r²SCAN can choose the wrong magnetic order, or give one to a crystal that really has none."], "caution": "Some of these results are doubtful; see the notes after them.", "structure": {"cell": {"a": 7.122, "b": 4.09, "c": 9.969, "beta": 101.52}, "sites": [["Na", "2e", 0.1305, 0.25, 0.1666], ["Ag", "2e", 0.8514, 0.25, 0.4414], ["Pu", "2e", 0.3703, 0.25, 0.8237], ["S", "2e", 0.0147, 0.25, 0.6895], ["S", "2e", 0.5147, 0.25, 0.3125], ["S", "2e", 0.721, 0.25, 0.0093]], "relaxed_in": "r²SCAN", "before_relaxation": {"source": "a calculated one from the Alexandria database", "space_group": "P2_1/m", "cell": {"a": 7.239, "b": 4.053, "c": 10.042, "beta": 102.62}, "sites": [["Na", "2e", 0.1347, 0.25, 0.1684], ["Ag", "2e", 0.8527, 0.25, 0.4393], ["Pu", "2e", 0.369, 0.25, 0.8283], ["S", "2e", 0.0154, 0.25, 0.6901], ["S", "2e", 0.5191, 0.25, 0.3076], ["S", "2e", 0.7163, 0.25, 0.0073]]}}, "values": {"formation_energy_eV_per_atom": -1.316, "energy_above_hull_meV_per_atom": 21, "cohesive_energy_eV_per_atom": 3.99, "band_gap_eV": 0.35, "gap_is_direct": false, "least_direct_gap_eV": 0.49, "density_g_per_cm3": 5.5, "volume_Å3_per_atom": 23.71, "magnetic_order": "ferromagnetic", "kind_of_order_is_decided_in_this_method": false, "net_moment_μB_per_formula_unit": 4.0, "formation_energy_with_spin_orbit_eV_per_atom": -1.327, "band_gap_with_spin_orbit_eV": 0.32, "dimensions_of_bonding": 3, "is_polar": false, "nearest_neighbours_Å": {"Ag–S": 2.48, "Pu–S": 2.62, "Na–S": 2.81}, "neighbours": {"Na": "6 S (2 at 2.81, 1 at 2.83 and 3 at 3.02 Å) [NaS₆ octahedron, angles 81 to 99°]", "Ag": "4 S (1 at 2.48, 1 at 2.51 and 2 at 2.70 Å) and 2 Ag at 3.01 Å [AgS₄, with angles of 98, 110 and 136°]", "Pu": "6 S (1 at 2.62, 2 at 2.67 and 3 at 2.80 Å) [PuS₆ octahedron, angles 83 to 100°]", "S1": "3 Ag (1 at 2.51 and 2 at 2.70 Å), 1 Pu at 2.62 Å and 2 Na at 2.81 Å", "S2": "1 Ag at 2.48 Å, 2 Pu at 2.67 Å and 1 Na at 2.83 Å", "S3": "3 Pu at 2.80 Å and 3 Na at 3.02 Å"}, "shortest_distances_of_other_pairs_Å": {"Ag–Pu": 3.46, "Na–Ag": 3.69}, "lowest_mixture_of_other_formulas": [{"formula": "Na2PuS3", "space_group": "C2/m", "share_of_atoms": 0.5, "formation_energy_eV_per_atom": -1.695, "structure_is_by_analogy": true}, {"formula": "Ag2S", "space_group": "Cmcm", "share_of_atoms": 0.25, "formation_energy_eV_per_atom": -0.125, "structure_is_from": "the Materials Project"}, {"formula": "Pu3S5", "space_group": "Pnma", "share_of_atoms": 0.167, "formation_energy_eV_per_atom": -2.052, "structure_is_by_analogy": true}, {"formula": "PuS3", "space_group": "P2_1/m", "share_of_atoms": 0.083, "formation_energy_eV_per_atom": -1.395, "structure_is_by_analogy": true}], "energy_above_that_mixture_meV_per_atom": 21}, "notes_on_the_results": {"notes": ["Through its 6 S, Na shares edges with 4 Na, 1 Ag and 5 Pu, and corners with 5 Ag and 3 Pu. Through its 4 S, Ag shares edges with 1 Na, 2 Ag and 2 Pu, and corners with 5 Na, 2 Ag (Ag–S–Ag 98°) and 1 Pu. Through its 6 S, Pu shares edges with 5 Na, 2 Ag and 4 Pu, and corners with 3 Na and 1 Ag.", "The magnetic order is undecided, since the lowest states are too close to rank with confidence.", "The gap depends on the order: in r²SCAN and on the same k-points, another state, with opposed spins and no net moment, has a gap that is 0.07 eV wider.", "The band gap is indirect, from the zone-boundary point k = (0.5, 0, −0.5) to a point near k = (0, 0.37, 0). Both edges of the gap belong to the majority spin. The least direct gap within one spin lies at the zone-boundary point k = (0.5, 0, −0.5). r²SCAN puts the filled 5f levels of plutonium too high and the empty ones too low, so the real gap may be much wider than r²SCAN's. Here k is in the reciprocal axes of the conventional cell.", "Spin–orbit coupling changes the gap by at most a third, and on average narrows the direct gaps by under a third of the least one, so the bands are taken not to be inverted by it."]}, "run_times": {"relaxation_and_ground_state": ["The learned potential PET-OMat, first guess at the structure, which DFT may not use (12 atoms): 11 s on 4 vCPUs (AMD EPYC).", "r²SCAN single point, 6 runs (12 atoms, spin-polarised): from 42 s to 2.2 min (both of those: 48 k-points, light settings) on 4 vCPUs (Intel Xeon), summing to 7.8 min.", "r²SCAN single point, 14 runs (spin-polarised): from 24 s (12 atoms, 96 k-points, light settings) to 9.4 min (48 atoms, 24 k-points, light settings) on 16 vCPUs (Intel Xeon), summing to 21 min.", "r²SCAN relaxation (12 atoms, 72 k-points, spin-polarised, 9 steps): 2.9 min on 16 vCPUs (Intel Xeon).", "r²SCAN single point with band energies, 4 runs (12 atoms, spin-polarised): from 26 s (48 k-points, bands at 16 k-points) to 1.8 min (144 k-points, bands at 152 k-points) on 16 vCPUs (Intel Xeon), summing to 4.7 min.", "r²SCAN+SOC single point with band energies, 2 runs (12 atoms, 48 k-points): 1.7 min (bands at 16 k-points) and 16 min (with a search for the band edges over many further k-points) on 16 vCPUs.", "Together these used 13 vCPU-hours."]}}